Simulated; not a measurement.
{"material": "amorphous Ga₀.₉Ta₀.₁O₁.₆ on Ge", "family": "amorphous insulators on silicon, germanium and other cubic channels", "design": {"channel": "Ge", "host": "Ga", "guest": "Ta", "share": 0.1, "nitrogen": 0}, "what": "one periodic stack of amorphous Ga₀.₉Ta₀.₁O₁.₆ and Ge(001), with two interfaces", "formula": "Ga50Ta6Ge88O106", "method": "A stack is periodic, with two abrupt interfaces on Ge(001), and has no native oxide, interlayer, hydrogen or fixed charge. The insulator has just enough extra anions to take the electrons of the faces' cut bonds. The insulator was melted and quenched between the faces by the learned potential PET-MAD, with every mass set to 25 u, under restraints that keep the channel whole, its back bonds free of anions, the anions apart and the film unpolarised. Then r²SCAN relaxed it for up to about eight steps at one k-point, with the channel's inner planes held, and lined up the two sides by the potentials at their atoms. The insulator's edges are medians over 6 cells of the glass alone, which PET-MAD quenched and r²SCAN relaxed. They are from PBE0 with 1/ε∞ of exact exchange, in one snapshot of PET-MAD's zero-point and 300 K vibrations. The channel's edges are HSE06's at r²SCAN's lattice, with the valence edge raised as spin–orbit coupling raises r²SCAN's. The code is our DFT code, but for the channel's lattice and spin–orbit shift and the glass's ε∞, which are VASP's.", "check_against_measurements": {"summary": "This method failed its check, against internal photoemission from one group on 12 channels and photoemission from seven groups on silicon. Between channels, a change in the insulator's conduction edge over the channel's valence edge was 0.68 eV off (root mean square), where 0.5 was allowed and predicting no change gives 0.70. A change of insulator was 0.69 eV off for electrons, against 0.64, and 0.87 for holes, against 0.92. Without silica, both were about twice as far off as predicting no change. Against internal photoemission, the conduction edges of insulators other than silica lay 0.5 eV too low on silicon, on average, and 0.5 eV too high on germanium. Barriers for holes were 0.7 eV too high on average, and Al₂O₃'s and HfO₂'s on silicon 0.9 to 2.3 eV too high. Nine of the alloy channels weren't compared, SiGe among them. The channel's gap, which the barrier for electrons subtracts, is unchecked, as are the density, the permittivity and the bonds.", "properties": {}}, "caveats": ["The potential feels no long-range field, and it sets where the ions near the interface end up, and so the interface's dipole. Melting eight pairs again in r²SCAN moved their mean barriers by up to 0.7 eV, and the standard errors leave that out.", "A stack has a gap if r²SCAN gives it over 0.3 eV at its one k-point. The others are averaged in, and the mean is unsound if they are the majority.", "By our own rule, a cell is partly crystallised if its cations' strongest Bragg peak is over half a perfect crystal's. Glassy ones have 0.15 to 0.4 of it, and some lie between.", "The hybrid's gaps of these glasses can miss those of real films by about 2 eV either way. Silica's is 9.9 eV against a measured 8.9 (Afanas'ev and Stesmans, 2000)."], "this_stack": {"electron_barrier_ev": 0.885, "hole_barrier_ev": 3.495, "r2scan_gap_at_one_k_point_ev": 0.865}, "mean_of_all_stacks": {"electron_barrier_ev": 0.684, "hole_barrier_ev": 3.696, "percent_with_a_gap": 100.0}, "partly_crystallised": false, "strongest_bragg_peak_of_the_cations": 0.159, "mean_atom_of_the_channel_faces": {"bonds_to_insulator_anions": 2.125, "bonds_to_insulator_cations": 0.0, "bonds_along_the_face": 0.0, "share_with_under_four_bonds": 0.0}, "largest_force_left_ev_angstrom": 0.032, "quench_ps": 14.4, "structure_from_learned_potential": {"lattice_angstrom": [[11.361, 0.0, 0.0], [0.0, 11.361, 0.0], [0.0, 0.0, 33.458]], "sites_fractional": [["Ge", 0.0272, 0.0014, 0.4211], ["Ge", 0.2208, 0.2226, 0.4231], ["Ge", 0.019, 0.5148, 0.4305], ["Ge", 0.2601, 0.7421, 0.4318], ["Ge", 0.4791, 0.9872, 0.4257], ["Ge", 0.791, 0.2872, 0.4262], ["Ge", 0.5368, 0.5196, 0.4263], ["Ge", 0.7346, 0.7391, 0.4311], ["Ge", 0.1214, 0.3768, 0.3838], ["Ge", 0.3724, 0.1232, 0.3819], ["Ge", 0.1426, 0.865, 0.3819], ["Ge", 0.388, 0.6264, 0.3858], ["Ge", 0.6404, 0.3798, 0.3827], ["Ge", 0.8824, 0.1274, 0.3845], ["Ge", 0.623, 0.8733, 0.3853], ["Ge", 0.8816, 0.6331, 0.3874], ["Ge", 0.0007, 0.2512, 0.3399], ["Ge", 0.2531, 0.9998, 0.3389], ["Ge", 0.0024, 0.7509, 0.3414], ["Ge", 0.2543, 0.5022, 0.3429], ["Ge", 0.5038, 0.2535, 0.3423], ["Ge", 0.7499, 0.0018, 0.343], ["Ge", 0.5028, 0.7518, 0.3406], ["Ge", 0.7592, 0.5075, 0.3408], ["Ge", 0.125, 0.125, 0.2971], ["Ge", 0.375, 0.375, 0.2971], ["Ge", 0.125, 0.625, 0.2971], ["Ge", 0.375, 0.875, 0.2971], ["Ge", 0.625, 0.125, 0.2971], ["Ge", 0.875, 0.375, 0.2971], ["Ge", 0.625, 0.625, 0.2971], ["Ge", 0.875, 0.875, 0.2971], ["Ge", 0.0, 0.0, 0.2547], ["Ge", 0.25, 0.25, 0.2547], ["Ge", 0.0, 0.5, 0.2547], ["Ge", 0.25, 0.75, 0.2547], ["Ge", 0.5, 0.0, 0.2547], ["Ge", 0.75, 0.25, 0.2547], ["Ge", 0.5, 0.5, 0.2547], ["Ge", 0.75, 0.75, 0.2547], ["Ge", 0.125, 0.375, 0.2122], ["Ge", 0.375, 0.125, 0.2122], ["Ge", 0.125, 0.875, 0.2122], ["Ge", 0.375, 0.625, 0.2122], ["Ge", 0.625, 0.375, 0.2122], ["Ge", 0.875, 0.125, 0.2122], ["Ge", 0.625, 0.875, 0.2122], ["Ge", 0.875, 0.625, 0.2122], ["Ge", 0.0, 0.25, 0.1698], ["Ge", 0.25, 0.0, 0.1698], ["Ge", 0.0, 0.75, 0.1698], ["Ge", 0.25, 0.5, 0.1698], ["Ge", 0.5, 0.25, 0.1698], ["Ge", 0.75, 0.0, 0.1698], ["Ge", 0.5, 0.75, 0.1698], ["Ge", 0.75, 0.5, 0.1698], ["Ge", 0.125, 0.125, 0.1273], ["Ge", 0.375, 0.375, 0.1273], ["Ge", 0.125, 0.625, 0.1273], ["Ge", 0.375, 0.875, 0.1273], ["Ge", 0.625, 0.125, 0.1273], ["Ge", 0.875, 0.375, 0.1273], ["Ge", 0.625, 0.625, 0.1273], ["Ge", 0.875, 0.875, 0.1273], ["Ge", 0.0005, 0.9962, 0.0844], ["Ge", 0.2569, 0.2478, 0.0851], ["Ge", 0.0007, 0.498, 0.084], ["Ge", 0.256, 0.7472, 0.0838], ["Ge", 0.4982, 0.9978, 0.0834], ["Ge", 0.7557, 0.2468, 0.0851], ["Ge", 0.4997, 0.4961, 0.0853], ["Ge", 0.7557, 0.7476, 0.0838], ["Ge", 0.1397, 0.3792, 0.0441], ["Ge", 0.3769, 0.1269, 0.04], ["Ge", 0.1267, 0.8705, 0.0429], ["Ge", 0.3785, 0.6161, 0.0411], ["Ge", 0.6283, 0.3717, 0.0457], ["Ge", 0.8751, 0.1188, 0.0415], ["Ge", 0.6286, 0.8724, 0.0427], ["Ge", 0.8784, 0.6209, 0.0401], ["Ge", 0.0292, 0.2332, 0.0074], ["Ge", 0.2266, 0.0175, 0.0009], ["Ge", 0.028, 0.7255, 0.9998], ["Ge", 0.2397, 0.5121, 0.9955], ["Ge", 0.5307, 0.2334, 0.0012], ["Ge", 0.7305, 0.0114, 0.9983], ["Ge", 0.5309, 0.718, 0.0031], ["Ge", 0.731, 0.5073, 0.0014], ["Ga", 0.5126, 0.2152, 0.7047], ["Ga", 0.3967, 0.3739, 0.9239], ["Ga", 0.5651, 0.9016, 0.8425], ["Ga", 0.577, 0.8547, 0.5688], ["Ga", 0.0258, 0.1658, 0.9237], ["O", 0.7772, 0.9576, 0.6967], ["O", 0.1662, 0.9315, 0.5318], ["O", 0.3048, 0.8074, 0.7967], ["O", 0.3646, 0.6839, 0.7336], ["Ga", 0.4453, 0.4849, 0.6685], ["O", 0.8877, 0.0498, 0.5166], ["O", 0.429, 0.9989, 0.8416], ["O", 0.9706, 0.4526, 0.5615], ["Ta", 0.0432, 0.2909, 0.5651], ["Ga", 0.2281, 0.2574, 0.8513], ["O", 0.7771, 0.4201, 0.9618], ["O", 0.6436, 0.9277, 0.525], ["O", 0.472, 0.172, 0.7579], ["Ga", 0.717, 0.7384, 0.7729], ["Ga", 0.2619, 0.5407, 0.8236], ["O", 0.5968, 0.6209, 0.7644], ["O", 0.7121, 0.5032, 0.6083], ["Ga", 0.038, 0.575, 0.5867], ["O", 0.3825, 0.294, 0.5396], ["O", 0.9283, 0.1057, 0.8267], ["Ga", 0.8096, 0.9045, 0.5134], ["O", 0.0572, 0.853, 0.7565], ["Ga", 0.1704, 0.6065, 0.5007], ["O", 0.2413, 0.8309, 0.6946], ["Ga", 0.8848, 0.402, 0.7091], ["O", 0.6547, 0.1735, 0.6889], ["Ta", 0.8305, 0.6345, 0.8662], ["Ga", 0.5924, 0.2244, 0.7908], ["O", 0.65, 0.1673, 0.5426], ["Ta", 0.4001, 0.8808, 0.9229], ["O", 0.1521, 0.937, 0.8338], ["O", 0.2884, 0.4748, 0.6899], ["O", 0.5612, 0.0701, 0.4587], ["O", 0.2212, 0.4883, 0.7727], ["O", 0.9854, 0.8223, 0.6781], ["Ga", 0.4579, 0.7047, 0.7805], ["Ga", 0.3488, 0.427, 0.5709], ["Ga", 0.2304, 0.5766, 0.7255], ["Ga", 0.8892, 0.3899, 0.9261], ["O", 0.3722, 0.4064, 0.6251], ["O", 0.5655, 0.3898, 0.7913], ["Ga", 0.0053, 0.643, 0.6683], ["O", 0.9193, 0.2815, 0.5217], ["Ga", 0.3609, 0.3848, 0.4918], ["O", 0.0211, 0.5256, 0.4854], ["O", 0.4199, 0.6081, 0.8254], ["Ga", 0.0583, 0.0436, 0.5047], ["O", 0.1198, 0.1143, 0.4457], ["O", 0.2799, 0.1644, 0.8098], ["O", 0.1332, 0.0519, 0.6735], ["Ga", 0.2967, 0.159, 0.5466], ["O", 0.8846, 0.4032, 0.4464], ["Ga", 0.3248, 0.8923, 0.5077], ["O", 0.1153, 0.1195, 0.9796], ["Ga", 0.7326, 0.5738, 0.6585], ["O", 0.5781, 0.8115, 0.797], ["Ta", 0.4065, 0.7778, 0.6796], ["Ga", 0.8088, 0.7754, 0.5992], ["O", 0.2708, 0.2772, 0.4679], ["O", 0.0857, 0.3222, 0.8257], ["O", 0.1121, 0.5454, 0.6343], ["O", 0.291, 0.9524, 0.9594], ["Ga", 0.7891, 0.183, 0.5174], ["O", 0.2812, 0.8199, 0.8914], ["O", 0.4874, 0.4438, 0.468], ["O", 0.4006, 0.8945, 0.64], ["O", 0.1533, 0.2319, 0.7425], ["O", 0.7541, 0.433, 0.7417], ["O", 0.513, 0.7918, 0.882], ["O", 0.4106, 0.8498, 0.5586], ["Ga", 0.3056, 0.1601, 0.7482], ["Ga", 0.5585, 0.0731, 0.5127], ["O", 0.1858, 0.3639, 0.5858], ["Ga", 0.5958, 0.4742, 0.739], ["O", 0.2753, 0.496, 0.5214], ["O", 0.012, 0.9298, 0.4674], ["O", 0.4846, 0.4736, 0.8882], ["Ga", 0.4798, 0.39, 0.8385], ["O", 0.9489, 0.6875, 0.6129], ["Ga", 0.5135, 0.6307, 0.8724], ["O", 0.2817, 0.9993, 0.7561], ["O", 0.8191, 0.7358, 0.7306], ["O", 0.1315, 0.1551, 0.8815], ["O", 0.8277, 0.6262, 0.8081], ["O", 0.3139, 0.3965, 0.84], ["O", 0.5451, 0.2353, 0.8453], ["Ga", 0.8917, 0.8846, 0.9267], ["O", 0.632, 0.125, 0.9845], ["O", 0.8234, 0.3767, 0.8284], ["O", 0.4866, 0.0194, 0.9155], ["O", 0.6749, 0.6126, 0.8745], ["O", 0.4952, 0.5056, 0.559], ["O", 0.1343, 0.1679, 0.5332], ["O", 0.9789, 0.0111, 0.9076], ["O", 0.682, 0.0052, 0.8485], ["Ga", 0.2147, 0.8516, 0.7496], ["O", 0.999, 0.2954, 0.9591], ["O", 0.7517, 0.7306, 0.6493], ["O", 0.7473, 0.4863, 0.52], ["O", 0.902, 0.248, 0.6974], ["Ga", 0.2112, 0.7842, 0.8439], ["O", 0.4605, 0.7723, 0.96], ["O", 0.2933, 0.0935, 0.5998], ["O", 0.9744, 0.4278, 0.7558], ["O", 0.3506, 0.2403, 0.894], ["O", 0.9405, 0.0547, 0.7299], ["Ga", 0.121, 0.8946, 0.6627], ["O", 0.3745, 0.8973, 0.4525], ["Ga", 0.8409, 0.4711, 0.7865], ["O", 0.1601, 0.8667, 0.609], ["O", 0.1537, 0.6386, 0.8435], ["O", 0.4996, 0.3148, 0.9593], ["Ga", 0.3125, 0.9271, 0.5965], ["O", 0.1306, 0.6176, 0.9829], ["O", 0.1627, 0.6099, 0.4412], ["Ga", 0.2082, 0.4149, 0.6448], ["Ga", 0.0472, 0.1699, 0.7023], ["Ga", 0.785, 0.1226, 0.715], ["Ga", 0.2506, 0.151, 0.6511], ["O", 0.8823, 0.5254, 0.6742], ["Ga", 0.1141, 0.3631, 0.7727], ["Ga", 0.678, 0.8696, 0.6664], ["O", 0.7983, 0.7937, 0.4747], ["Ta", 0.651, 0.545, 0.56], ["O", 0.7678, 0.9421, 0.9541], ["O", 0.9106, 0.2588, 0.8946], ["Ga", 0.0448, 0.0327, 0.8566], ["O", 0.0891, 0.6337, 0.7145], ["O", 0.2788, 0.4532, 0.9492], ["O", 0.2631, 0.7455, 0.4868], ["O", 0.3612, 0.1601, 0.6914], ["O", 0.6748, 0.9005, 0.6105], ["O", 0.8157, 0.892, 0.7822], ["Ga", 0.4621, 0.1297, 0.8761], ["O", 0.4904, 0.3758, 0.7107], ["O", 0.7271, 0.1464, 0.7731], ["O", 0.912, 0.5258, 0.8969], ["O", 0.9802, 0.2096, 0.6033], ["O", 0.632, 0.6159, 0.9817], ["Ta", 0.9121, 0.8779, 0.7308], ["O", 0.9865, 0.7937, 0.9566], ["O", 0.6726, 0.7123, 0.5644], ["O", 0.5994, 0.5417, 0.6847], ["O", 0.734, 0.2274, 0.4686], ["Ga", 0.0699, 0.8264, 0.5626], ["Ga", 0.8946, 0.4374, 0.5055], ["Ga", 0.9336, 0.2693, 0.8398], ["O", 0.8634, 0.7854, 0.883], ["O", 0.1099, 0.6733, 0.5489], ["Ga", 0.2952, 0.0011, 0.8112], ["O", 0.3903, 0.0484, 0.521], ["O", 0.416, 0.6459, 0.6495], ["O", 0.6323, 0.6286, 0.4476], ["Ga", 0.7864, 0.0314, 0.8086], ["O", 0.1488, 0.2724, 0.6622], ["O", 0.5534, 0.8255, 0.6983], ["O", 0.9017, 0.8451, 0.5581]]}, "structure_after_r2scan": {"lattice_angstrom": [[11.361, 0.0, 0.0], [0.0, 11.361, 0.0], [0.0, 0.0, 33.458]], "sites_fractional": [["Ge", 0.0231, 0.0093, 0.4177], ["Ge", 0.2177, 0.2282, 0.4206], ["Ge", 0.0066, 0.516, 0.4266], ["Ge", 0.2481, 0.7431, 0.4283], ["Ge", 0.4708, 0.9894, 0.4228], ["Ge", 0.7797, 0.2874, 0.4226], ["Ge", 0.53, 0.524, 0.4242], ["Ge", 0.7272, 0.7438, 0.4278], ["Ge", 0.1171, 0.38, 0.3827], ["Ge", 0.3669, 0.1267, 0.3804], ["Ge", 0.1356, 0.8693, 0.3804], ["Ge", 0.3817, 0.6288, 0.3847], ["Ge", 0.632, 0.3825, 0.3813], ["Ge", 0.8757, 0.1299, 0.383], ["Ge", 0.6163, 0.8771, 0.3837], ["Ge", 0.8745, 0.6373, 0.3857], ["Ge", 0.9995, 0.2509, 0.339], ["Ge", 0.2516, 0.9992, 0.3376], ["Ge", 0.0, 0.7509, 0.3398], ["Ge", 0.2522, 0.5022, 0.3416], ["Ge", 0.5015, 0.2531, 0.3405], ["Ge", 0.7476, 0.0012, 0.3413], ["Ge", 0.5004, 0.7508, 0.3394], ["Ge", 0.7564, 0.5071, 0.3398], ["Ge", 0.125, 0.125, 0.2971], ["Ge", 0.375, 0.375, 0.2971], ["Ge", 0.125, 0.625, 0.2971], ["Ge", 0.375, 0.875, 0.2971], ["Ge", 0.625, 0.125, 0.2971], ["Ge", 0.875, 0.375, 0.2971], ["Ge", 0.625, 0.625, 0.2971], ["Ge", 0.875, 0.875, 0.2971], ["Ge", 0.0, 0.0, 0.2547], ["Ge", 0.25, 0.25, 0.2547], ["Ge", 0.0, 0.5, 0.2547], ["Ge", 0.25, 0.75, 0.2547], ["Ge", 0.5, 0.0, 0.2547], ["Ge", 0.75, 0.25, 0.2547], ["Ge", 0.5, 0.5, 0.2547], ["Ge", 0.75, 0.75, 0.2547], ["Ge", 0.125, 0.375, 0.2122], ["Ge", 0.375, 0.125, 0.2122], ["Ge", 0.125, 0.875, 0.2122], ["Ge", 0.375, 0.625, 0.2122], ["Ge", 0.625, 0.375, 0.2122], ["Ge", 0.875, 0.125, 0.2122], ["Ge", 0.625, 0.875, 0.2122], ["Ge", 0.875, 0.625, 0.2122], ["Ge", 0.0, 0.25, 0.1698], ["Ge", 0.25, 0.0, 0.1698], ["Ge", 0.0, 0.75, 0.1698], ["Ge", 0.25, 0.5, 0.1698], ["Ge", 0.5, 0.25, 0.1698], ["Ge", 0.75, 0.0, 0.1698], ["Ge", 0.5, 0.75, 0.1698], ["Ge", 0.75, 0.5, 0.1698], ["Ge", 0.125, 0.125, 0.1273], ["Ge", 0.375, 0.375, 0.1273], ["Ge", 0.125, 0.625, 0.1273], ["Ge", 0.375, 0.875, 0.1273], ["Ge", 0.625, 0.125, 0.1273], ["Ge", 0.875, 0.375, 0.1273], ["Ge", 0.625, 0.625, 0.1273], ["Ge", 0.875, 0.875, 0.1273], ["Ge", 0.9989, 0.997, 0.0845], ["Ge", 0.2557, 0.2487, 0.0848], ["Ge", 0.9992, 0.499, 0.0842], ["Ge", 0.2531, 0.7491, 0.0839], ["Ge", 0.4956, 0.9996, 0.0835], ["Ge", 0.7523, 0.2486, 0.0848], ["Ge", 0.4981, 0.4963, 0.0853], ["Ge", 0.7542, 0.7486, 0.0842], ["Ge", 0.1351, 0.3783, 0.0435], ["Ge", 0.3741, 0.1278, 0.0383], ["Ge", 0.1222, 0.8704, 0.0419], ["Ge", 0.3747, 0.6172, 0.0412], ["Ge", 0.623, 0.3711, 0.044], ["Ge", 0.8717, 0.119, 0.041], ["Ge", 0.625, 0.8727, 0.043], ["Ge", 0.8767, 0.6223, 0.0397], ["Ge", 0.0233, 0.2339, 0.0064], ["Ge", 0.2199, 0.0186, 0.0003], ["Ge", 0.0251, 0.7249, 0.9982], ["Ge", 0.2356, 0.5115, 0.996], ["Ge", 0.528, 0.2314, 0.9981], ["Ge", 0.7274, 0.0093, 0.9988], ["Ge", 0.5263, 0.72, 0.0035], ["Ge", 0.7272, 0.5102, 0.0018], ["Ga", 0.4857, 0.217, 0.702], ["Ga", 0.3867, 0.367, 0.9226], ["Ga", 0.5459, 0.8986, 0.8408], ["Ga", 0.5555, 0.858, 0.5658], ["Ga", 0.0124, 0.163, 0.9227], ["O", 0.7521, 0.959, 0.6948], ["O", 0.1521, 0.9362, 0.5296], ["O", 0.288, 0.8093, 0.798], ["O", 0.3243, 0.7013, 0.7327], ["Ga", 0.4212, 0.4882, 0.6657], ["O", 0.8718, 0.0528, 0.5123], ["O", 0.4116, 0.9972, 0.8385], ["O", 0.9521, 0.4579, 0.5565], ["Ta", 0.0239, 0.2963, 0.561], ["Ga", 0.211, 0.2517, 0.8476], ["O", 0.7686, 0.4234, 0.9612], ["O", 0.6256, 0.9316, 0.5228], ["O", 0.4486, 0.1707, 0.7549], ["Ga", 0.693, 0.7333, 0.7698], ["Ga", 0.2432, 0.5357, 0.8199], ["O", 0.5659, 0.6221, 0.7581], ["O", 0.6923, 0.5051, 0.6028], ["Ga", 0.0159, 0.5807, 0.5823], ["O", 0.368, 0.3018, 0.5378], ["O", 0.9098, 0.1035, 0.8255], ["Ga", 0.7901, 0.9092, 0.5108], ["O", 0.0409, 0.8503, 0.752], ["Ga", 0.1526, 0.6115, 0.4969], ["O", 0.2137, 0.8357, 0.6884], ["Ga", 0.8606, 0.4014, 0.7055], ["O", 0.6328, 0.1852, 0.6881], ["Ta", 0.8109, 0.6306, 0.8638], ["Ga", 0.5717, 0.22, 0.7873], ["O", 0.6342, 0.1722, 0.5393], ["Ta", 0.3861, 0.8751, 0.9225], ["O", 0.1327, 0.9305, 0.8342], ["O", 0.2634, 0.4834, 0.686], ["O", 0.5545, 0.0698, 0.4562], ["O", 0.195, 0.4892, 0.7689], ["O", 0.9577, 0.8237, 0.6742], ["Ga", 0.433, 0.7074, 0.7784], ["Ga", 0.3286, 0.4355, 0.5677], ["Ga", 0.1998, 0.5788, 0.7223], ["Ga", 0.8773, 0.3878, 0.9251], ["O", 0.3496, 0.4137, 0.6219], ["O", 0.5469, 0.3866, 0.7879], ["Ga", 0.9772, 0.6444, 0.664], ["O", 0.9032, 0.285, 0.517], ["Ga", 0.3521, 0.3928, 0.4895], ["O", 0.0057, 0.5293, 0.4814], ["O", 0.3999, 0.6051, 0.8222], ["Ga", 0.0437, 0.0486, 0.5017], ["O", 0.1136, 0.1227, 0.442], ["O", 0.2534, 0.153, 0.8062], ["O", 0.1068, 0.0563, 0.6679], ["Ga", 0.2808, 0.1673, 0.5421], ["O", 0.873, 0.4056, 0.4421], ["Ga", 0.3108, 0.8966, 0.5031], ["O", 0.1073, 0.1194, 0.9784], ["Ga", 0.7086, 0.5711, 0.6534], ["O", 0.559, 0.8075, 0.795], ["Ta", 0.3785, 0.7874, 0.6744], ["Ga", 0.7842, 0.7783, 0.5964], ["O", 0.2735, 0.2762, 0.4658], ["O", 0.0672, 0.3199, 0.8227], ["O", 0.0881, 0.5506, 0.6303], ["O", 0.2778, 0.951, 0.9577], ["Ga", 0.7727, 0.1863, 0.5135], ["O", 0.2668, 0.8086, 0.8921], ["O", 0.4789, 0.4583, 0.468], ["O", 0.3739, 0.897, 0.6334], ["O", 0.1313, 0.2286, 0.7392], ["O", 0.7314, 0.4352, 0.7384], ["O", 0.4951, 0.7869, 0.8792], ["O", 0.3902, 0.8559, 0.5542], ["Ga", 0.282, 0.1519, 0.746], ["Ga", 0.5419, 0.078, 0.5098], ["O", 0.1658, 0.3696, 0.5822], ["Ga", 0.5714, 0.4713, 0.7357], ["O", 0.2571, 0.5007, 0.5178], ["O", 0.0069, 0.9367, 0.4638], ["O", 0.4628, 0.4689, 0.8845], ["Ga", 0.4609, 0.3841, 0.8353], ["O", 0.9208, 0.687, 0.6092], ["Ga", 0.4946, 0.6261, 0.8695], ["O", 0.2652, 0.9897, 0.7526], ["O", 0.7936, 0.7385, 0.7276], ["O", 0.1135, 0.1543, 0.8791], ["O", 0.801, 0.6229, 0.8051], ["O", 0.2959, 0.3888, 0.833], ["O", 0.5253, 0.2303, 0.8416], ["Ga", 0.8819, 0.8771, 0.9261], ["O", 0.6314, 0.123, 0.9834], ["O", 0.8049, 0.3716, 0.825], ["O", 0.471, 0.0135, 0.9126], ["O", 0.6556, 0.6078, 0.8724], ["O", 0.4739, 0.5146, 0.5558], ["O", 0.1176, 0.1742, 0.5292], ["O", 0.9638, 0.0083, 0.9069], ["O", 0.663, 0.0023, 0.846], ["Ga", 0.2003, 0.8407, 0.7455], ["O", 0.9884, 0.2935, 0.9577], ["O", 0.7249, 0.7294, 0.6463], ["O", 0.7307, 0.4913, 0.5156], ["O", 0.8788, 0.2467, 0.6941], ["Ga", 0.1943, 0.7792, 0.8448], ["O", 0.4541, 0.7727, 0.9598], ["O", 0.2712, 0.0997, 0.5954], ["O", 0.952, 0.4238, 0.7522], ["O", 0.3347, 0.239, 0.8902], ["O", 0.9206, 0.0529, 0.7262], ["Ga", 0.0917, 0.8984, 0.6584], ["O", 0.3643, 0.8997, 0.4492], ["Ga", 0.8195, 0.468, 0.7835], ["O", 0.133, 0.871, 0.605], ["O", 0.1364, 0.6337, 0.8407], ["O", 0.4973, 0.2962, 0.9524], ["Ga", 0.2834, 0.9334, 0.5902], ["O", 0.1279, 0.6163, 0.982], ["O", 0.1518, 0.6107, 0.4375], ["Ga", 0.185, 0.4201, 0.6407], ["Ga", 0.025, 0.1712, 0.6985], ["Ga", 0.7613, 0.122, 0.7123], ["Ga", 0.228, 0.1543, 0.6471], ["O", 0.8573, 0.5238, 0.6702], ["Ga", 0.0919, 0.36, 0.7695], ["Ga", 0.655, 0.8687, 0.6644], ["O", 0.7896, 0.8004, 0.4715], ["Ta", 0.6312, 0.5487, 0.5549], ["O", 0.7616, 0.9345, 0.9551], ["O", 0.8972, 0.2578, 0.8932], ["Ga", 0.0267, 0.0302, 0.8556], ["O", 0.0581, 0.6322, 0.7105], ["O", 0.2773, 0.4499, 0.9502], ["O", 0.2459, 0.7507, 0.4833], ["O", 0.337, 0.1566, 0.6883], ["O", 0.652, 0.9019, 0.6082], ["O", 0.7997, 0.8923, 0.7802], ["Ga", 0.4459, 0.125, 0.8739], ["O", 0.46, 0.3774, 0.7085], ["O", 0.7075, 0.1425, 0.7704], ["O", 0.8933, 0.5205, 0.8933], ["O", 0.9584, 0.2179, 0.5992], ["O", 0.6274, 0.6184, 0.982], ["Ta", 0.8925, 0.8789, 0.7289], ["O", 0.9816, 0.7834, 0.9531], ["O", 0.6523, 0.7159, 0.561], ["O", 0.5775, 0.5343, 0.6801], ["O", 0.7167, 0.2367, 0.4657], ["Ga", 0.0477, 0.8321, 0.558], ["Ga", 0.8772, 0.4412, 0.5006], ["Ga", 0.9164, 0.2676, 0.8384], ["O", 0.8449, 0.7801, 0.882], ["O", 0.0873, 0.6791, 0.5446], ["Ga", 0.2758, 0.9894, 0.8086], ["O", 0.3733, 0.0555, 0.5167], ["O", 0.3935, 0.6506, 0.6476], ["O", 0.6249, 0.6346, 0.4444], ["Ga", 0.7687, 0.0305, 0.8068], ["O", 0.1287, 0.2775, 0.659], ["O", 0.524, 0.8337, 0.6947], ["O", 0.8803, 0.8497, 0.5554]]}, "definitions": "The barrier for holes is the channel's valence edge less the insulator's, and that for electrons is the insulator's conduction edge less the channel's. By our own rule, the glass's valence edge passes over one filled level for every 20 anions, which in oxides usually puts it 0.2 to 0.7 eV under the highest, and with nitrogen can put it further. Its conduction edge passes over up to as many empty levels that are spread over fewer than ten atoms.", "run_times": ["r²SCAN and HSE06 on the channel's crystal in our DFT code (8 atoms): 44 s on 16 vCPUs (Intel Xeon).", "melt, quench and vibrations of the glass with PET-MAD, 6 runs (120 atoms): 2,611 to 5,065 s each on 4 vCPUs (AMD EPYC).", "r²SCAN relaxation of the glass in our DFT code, 6 runs (120 atoms): 136 to 478 s each on 16 vCPUs (AMD EPYC, Intel Xeon).", "levels of the glass in our DFT code, once with HSE06 and twice with dielectric-dependent PBE0, 6 runs (120 atoms): 366 to 683 s each on 16 vCPUs (AMD EPYC).", "melt and quench of the insulator on the channel with PET-MAD, 10 runs (250 atoms): 560 to 2,364 s each on 16 vCPUs (AMD EPYC, Intel Xeon).", "r²SCAN relaxation of the stack in our DFT code, 10 runs (250 atoms): 265 to 621 s each on 16 vCPUs (AMD EPYC, Intel Xeon)."]}